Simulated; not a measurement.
{"formula": "ScOCl", "space_group": "Pmmn", "property": "point defect", "of": {"defect": "Se on Cl's site"}, "method": {"name": "r²SCAN+rVV10 supercell at one k-point, searched from several starting structures in PBEsol, relaxed in VASP, given its energies by single points in our DFT code, corrected for its size, and set against HSE06's band edges", "program": "VASP 6.6.1 for the supercells' structures, with our DFT code for their energies, our DFT code for the band edges and the permittivity, and pydefect 0.10.1 for the correction", "known_error": "Twenty-four acceptors' levels were 0.26 eV from measured ones on average, and mostly too deep; formation energies were 0.5 eV off for Schottky and Frenkel pairs, nearly all in halides, and a like calculation of neutral oxygen vacancies was 0.8 eV off. All those tests but the oxygen vacancies' had VASP's energies for the supercells, and not our DFT code's. The cells weren't relaxed again in our DFT code, which would usually change the energies only slightly. A capture's relaxation and emission peak are more sensitive to that."}, "notes": ["Charges from +3 to −1 were calculated, in a supercell of 48 atoms whose images lie 10.5 Å apart. There, at one mean-value k-point, away from Γ, VASP relaxed 19 defect structures with PBEsol, and then, with r²SCAN+rVV10, the best at each charge that the defect held. A relaxation stops, often at its first step in the second functional, once it is predicted to gain under 4 meV more in the first or 8 meV in the second, and that gain is counted. One that runs out of steps may have up to 50 meV left. The size correction (after Kumagai and Oba) uses a static permittivity of 4.5 to 12.5 by axis.", "The remaining notes are on the crystal's structure and ground state.", "The gap in r²SCAN+rVV10 is typically 20 to 30% too narrow, by our tests."], "caution": "Some of these results are doubtful; see the notes after them.", "structure": {"origin_choice": 2, "cell": {"a": 3.46, "b": 3.941, "c": 8.097}, "sites": [["Sc", "2a", 0.25, 0.25, 0.1162], ["O", "2b", 0.25, 0.75, 0.0384], ["Cl", "2b", 0.25, 0.75, 0.6606]], "relaxed_in": "r²SCAN+rVV10", "starting_structure": "a calculated one from the Materials Cloud three-dimensional crystals database, as copied in the data set Massive Atomic Diversity"}, "values": {"host_band_gap_eV": 6.0, "stable_charges": [3, 1, 0, -1], "further_charges_may_be_stable": true, "transition_levels": [{"charges": "+3/+1", "above_valence_band_eV": 1.04, "below_conduction_band_eV": 4.96}, {"charges": "+1/0", "above_valence_band_eV": null, "below_conduction_band_eV": null}, {"charges": "0/-1", "above_valence_band_eV": 2.98, "below_conduction_band_eV": 3.01}], "formation_energy_with_fermi_level_at_valence_band_top_eV": {"+3": null, "+2": -1.3, "+1": null, "0": 1.42, "-1": 4.4}, "formation_energy_with_fermi_level_in_mid_gap_eV": 1.4, "growth_for_these_energies": {"favours_the_defect": "most", "chemical_potentials_from_elements_at_0_K_eV": {"Se": 0.0, "Cl": -1.78}, "in_equilibrium_with": ["elemental Se", "solid Sc₂O₂Se (structure by analogy)"]}, "unpaired_electrons": {"+3": null, "+1": null, "0": 1, "-1": 0}, "capture_of_a_carrier": {"charge_before": 0, "captures": "electron", "zero_phonon_line_eV": 3.02, "relaxation_energy_eV": 0.84, "mean_phonon_energy_meV": 43, "huang_rhys_factor": null, "classical_barrier_to_nonradiative_capture_eV": null, "emission_peak_if_radiative_eV": 2.18, "emission_width_at_300_K_eV": 0.54}}, "ground_state": {"method": "r²SCAN+rVV10", "program": "our DFT code", "energy_above_hull_meV_per_atom": 18, "magnetic_order": "none"}, "notes_on_the_results": {"notes": ["Aligned by the mean electrostatic potential, HSE06's valence-band top lies 0.55 eV below r²SCAN+rVV10's, and its conduction-band bottom 0.63 eV above r²SCAN+rVV10's, whose gap is 4.81 eV with the supercell's settings. Unless it is said below, a deep level stays put while those edges move, so its depth changes by that edge's shift.", "The formation energies and levels are from single points in our DFT code with r²SCAN+rVV10, at the same k-point, on the structures that VASP relaxed: the perfect cell's and the defect's at charges of +3, +2, +1, 0 and −1. The elements' energies are our DFT code's too, as the chemical potentials are. The structures, the spins, the orbitals that decide which states count and the relaxation that follows a capture are VASP's. So are r²SCAN's own gap and band edges above, and the energy by which the perfect crystal traps a carrier, which therefore compares only roughly with the energies here.", "The level (+3/+1) takes more than one electron at once (negative U), and there the charge +2 lies 0.22 eV higher.", "At a charge of −1, it has 2 Sc at 2.51 Å, where Cl had 2 Sc at 2.50 Å. At a charge of 0, with one unpaired electron and 87% of the atoms' spin on one Se, it has 2 Sc at 2.70 Å, where Cl had 2 Sc at 2.50 Å, and lies 0.3 Å off the site. At a charge of +1, it has 1 Cl at 2.26 Å, where Cl had 2 Sc at 2.50 Å (of which 2 Sc are now 2.79 Å away), and lies 0.7 Å off the site, and one Cl atom has moved 1.1 Å towards the defect's site. At a charge of +3, it has 4 Cl at 2.49 Å, where Cl had 2 Sc at 2.50 Å (of which 2 Sc are now 4.40 Å away), and lies 2.1 Å off the site.", "At a charge of 0 the defect can capture an electron from the conduction-band bottom, which frees 3.02 eV. The atoms then move, by 2.3 amu^½ Å in mass-weighted distance, and give 0.84 eV to phonons, so the emission peaks at 2.18 eV. Of that relaxation, 0.35 eV is the correction for the cell's size, mostly for the ions' polarisation beyond it. The motion and its forces are only those within the cell. By the forces that set off that motion, the phonons' mean energy is 43 meV. That makes the band 0.45 eV wide at half its height in the cold, and 0.54 eV at 300 K. The classical barrier to capture and the Huang–Rhys factor are too sensitive to the small forces that were left on the initial structure to be given. Any error in HSE06's gap passes into these energies. Stiff modes rule the phonons' mean energy, so a Huang–Rhys factor made from it would be a lower bound. The electron is taken from its band's edge, though by this method it first traps itself in this crystal, by 0.48 eV, which would lower the zero-phonon line by as much. In our tests in GaN, this method's emission peaks were 0.15 to 0.9 eV too low.", "The spin isn't settled, since with two unpaired electrons the charge of +1 lies only about 0.09 eV higher than with none.", "Where this defect's charge is +3 or +2, an atom has left its site, or a carrier lies some way off, so the defect has no clear centre. The size correction's point charge is then put at whichever of several places, among the defect's parts, makes the correction largest. One point charge describes so extended a defect only roughly, so those energies and their levels are less sure.", "Cl₂ and O₂ are taken as no richer than at 1000 K and 1 bar, and all else is at 0 K. With the Fermi level near enough to the valence-band top, or less than 1.60 eV below the conduction-band bottom, its energy is below zero, so it would form until it had pushed the Fermi level back.", "The size correction reaches 2.4 eV, so the energy at a charge of +3 is less sure. No charge more positive than +3 was calculated, though it may reach one, so a level may be missing, and the formation energy too high. Each charge's spin was chosen at a k-point that splits degenerate levels, and in PBEsol unless another came close there, so a higher one may be the true one. At a charge of +3 it has moved so far that it is really an interstitial beside a vacancy. Only the nearest neighbours are listed, so longer bonds may be left out. HSE06 often makes so wide a gap too narrow, by a few tenths of an eV or, in the widest, by over 2 eV, so levels may lie further from one edge or both than is given, and one just inside the true gap may be missed. The edges' error also passes into the formation energies of charged states, and of those with a shallow or localised carrier.", "At a charge of +1 this Se may be lower if it bonds to a chalcogen atom of the host's, which the search didn't try at that charge. So the values that this is likeliest to change aren't given, and the others are for the structures that were found.", "With two or more holes, this defect may have a lower structure than the search found, since the atoms around it can then bond or move in more ways than were tried. So the values that this is likeliest to change aren't given, and the others are for the structures that were found.", "The remaining notes are on the crystal's structure and ground state.", "The crystal lies 18 meV per atom above another structure of this formula, one built by analogy with a form of YOCl, in space group R-3m."]}, "run_times": {"this_property": ["Our DFT code, r²SCAN single point, 2 runs (6 atoms): 5 s (80 k-points) and 8 s (336 k-points) on 4 vCPUs (AMD EPYC).", "Our DFT code, r²SCAN single point with band energies, 2 runs (6 atoms, 80 k-points): 5 s (bands at 4 k-points) and 9 s (bands at 127 k-points) on 4 vCPUs (AMD EPYC).", "Our DFT code, HSE06 single point with band energies (6 atoms, 64 k-points, bands at 3 k-points): 24 s on 16 vCPUs (Intel Xeon).", "Our DFT code, r²SCAN single point with band energies (6 atoms, 216 k-points, bands at 4 k-points): 6 s on 4 vCPUs (Intel Xeon).", "Our DFT code, r²SCAN DFPT Γ-point phonons, permittivity and Born charges with their ground state (6 atoms, 80 k-points, further k-points of its own for the field's response): 29 s on 4 vCPUs (Intel Xeon).", "pydefect, finite-size charge corrections, 23 runs: 2 to 3 s each on 4 vCPUs, summing to 49 s.", "Our DFT code, r²SCAN+rVV10 single point, 6 runs (48 atoms, 1 k-point): from 10 s (charged cell) to 25 s on 4 vCPUs (Intel Xeon), summing to 96 s.", "Our DFT code, r²SCAN+rVV10 single point with band energies (6 atoms, 216 k-points, bands at 4 k-points): 10 s on 4 vCPUs (Intel Xeon).", "Its runs, timed or not, include those on the perfect crystal, and any on an element, but not those behind its hull of competing phases."]}}